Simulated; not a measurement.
{"formula": "Na4PuHf3S8", "space_group": "R-3m", "property": "magnetic ground state among collinear orders", "method": {"name": "r²SCAN", "program": "dft", "known_error": "On compounds of Ce, Yb and the actinides in our tests, it told rightly whether a magnet has a net moment or is an antiferromagnet in 29 of 41, and gave moments to 30 of 43 that have no magnetic order."}, "notes": ["The moments are spins alone, and a site's is that within a sphere whose radius is about 0.4 of its atom's shortest bond.", "The values with spin–orbit coupling rest on a further run, with no atom moved and the spins started along c. All the others leave it out. A small change in an actinide's spin doesn't show that the coupling matters little.", "A partly filled 5f shell has several states in r²SCAN, and a calculation can end in one that is up to 0.1 eV per atom above the lowest, with another gap and another ranking of the magnetic orders. In our tests, r²SCAN's volumes for metals with moments on plutonium ran from 6% too small to 10% too large.", "The moments on plutonium are the spins alone, without the orbital moment, which opposes the spin and is usually as large or larger. The real moments on plutonium, and their order, may be quite different, and in many such metals they vanish. With five 5f electrons plutonium's real moment is about 1 μB at most, and with six it is zero, so a larger spin here doesn't mean a larger real moment.", "DFT can miss strong correlation in the 5f bands of plutonium, so the real states at the Fermi level may be quite different.", "r²SCAN can give a metal moments that are too large, or that the real one lacks, and can choose the wrong order."], "caution": "Some of these results are doubtful; see the notes after them.", "values": {"magnetic_order": "antiferromagnetic", "kind_of_order_is_decided_in_this_method": true, "net_moment_μB_per_formula_unit": 0.0, "site_moments_μB": {"Pu": [4.83, -4.83], "Hf": [0.08, -0.08]}, "with_spin_orbit": {"sizes_of_spin_moments_μB": {"Pu": 4.6}}, "without_it_on_the_same_k_points": {"sizes_of_spin_moments_μB": {"Pu": 4.82}}, "list_of_orders": [{"order": "the ground state's order (spins opposed in none of the Pu–Pu pairs at 7.48 Å and all at 7.99 Å)", "energy_meV_per_magnetic_atom": -10.0}, {"order": "parallel spins", "energy_meV_per_magnetic_atom": 0}, {"order": "spins opposed in 2/3 of the Pu–Pu pairs at 7.48 Å and 1/3 at 7.99 Å", "energy_meV_per_magnetic_atom": 1.0}, {"order": "spins opposed in 2/3 of the Pu–Pu pairs at 7.48 Å and 2/3 at 7.99 Å", "energy_meV_per_magnetic_atom": 1.7}]}, "structure": {"cell": {"a": 7.482, "c": 20.163}, "sites": [["Na", "3a", 0, 0, 0], ["Na", "9e", 0.5, 0, 0], ["Pu", "3b", 0, 0, 0.5], ["Hf", "9d", 0.5, 0, 0.5], ["S", "6c", 0, 0, 0.2395], ["S", "18h", 0.1578, 0.8422, 0.0909]], "relaxed_in": "r²SCAN", "starting_structure": "a calculated one from the Alexandria database"}, "ground_state": {"method": "r²SCAN", "program": "dft", "energy_above_hull_meV_per_atom": 52}, "notes_on_the_results": {"notes": ["By their coarse meshes of k-points, the list's energies can be several meV off.", "Spins are parallel out to 7.48 Å, and opposed in all of the Pu–Pu pairs at 7.99 Å and in all at 10.95 Å. The spins form alternating (001) layers, 6.7 Å apart. With its spins parallel, the net moment is 6.01 μB per formula unit, which counts the spin outside the spheres too.", "This is the lowest state found from six collinear starts. The list's distances and energies, per Pu, are from rougher runs with fewer k-points, on the structure relaxed from parallel spins. With the full k-points, and relaxed only where that promised a gain, this state lies 7.4 meV per Pu below parallel spins. Relaxing this order promised next to no gain, so its structure is the one to which the parallel start relaxed."]}}